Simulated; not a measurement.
{"material": "amorphous Si₆₈Al₃₂ oxynitride with 68% N", "family": "silicate glasses and oxynitrides", "design": {"base": "Si", "second": "Al", "second_percent": 32, "third": null, "third_percent": 0, "fourth": null, "fourth_percent": 0, "nitrogen": 68}, "nominal_atomic_percent": {"Al": 13.48, "N": 39.35, "O": 18.52, "Si": 28.65}, "method": "One cell of this glass, which learned potentials quenched from the melt and DFT then relaxed. One cell's values scatter about the glass's. Springs kept the hot anions from pairing. So fast a quench leaves more disorder than a real glass has, and the composition may really crystallise or unmix. VASP then calculated the cells in r²SCAN+rVV10 at one k-point, without spin. A learned potential proposes how the ions follow a strain or a field, and directions in which it slides are pinned. That can leave one cell's modulus a fifth too high. The moduli are Voigt's averages, an upper bound. Neighbours are counted within 1.32 times the cation's usual distance to its three nearest anions, and their means are over the cations. The mean bond length averages each kind of bond's median. The formation energy is from the elements' crystals and molecules, with no correction. The electrons' responses are plain r²SCAN's. The spectrum is of independent electrons on a finer mesh, with the empty bands raised by HSE06's shift. Tauc's line is fitted where α is 30,000 to 200,000 per cm, and no gap is given where it ends well below the cells' lowest transitions. The index is at 633 nm, from ε∞ in a finite field, with that spectrum's dispersion.", "check_against_measurements": {"summary": "Against measurements on dense films and bulk glasses of oxides and oxynitrides, this method's mean error, and its root-mean-square error in a change, were: density 1% low and 5% (45 cases); Young's modulus 18% low and 21% (29 cases); index 1% high and 3% (34 cases); dielectric constant κ 3% low and 37% (76 cases); Tauc gap 13% low and 23% (31 cases, and 1 with no value). Over amorphous materials of all sorts, they were 1% high and 2% for 50 bond lengths, and 1% high and 13% for 53 coordination numbers. No formation energy or thermal conductivity was compared.", "properties": {"density": {"bar": "met", "least_change_taken_as_resolved": "12%"}, "Young's modulus": {"bar": "missed, with an error in a change of 21% (23% among films), against a bar of 11% and 64% for predicting no change", "least_change_taken_as_resolved": "26%"}, "refractive index": {"bar": "missed, with an error in a change of 4.1% among films, against a bar of 3.5% and 19% for predicting no change", "least_change_taken_as_resolved": "7%"}, "dielectric constant κ": {"bar": "missed, with an error in a change of 37% (45% among films), against a bar of 15% and 90% for predicting no change", "least_change_taken_as_resolved": "57%"}, "Tauc gap": {"bar": "missed, with an error in a change of 23%, against a bar of 9% and 39% for predicting no change", "least_change_taken_as_resolved": "26%"}, "mean bond length": {"bar": "missed, with an error in a change of 2.7% among films, against a bar of 2% and 22% for predicting no change", "least_change_taken_as_resolved": "4%"}, "mean coordination number": {"bar": "missed, with an error in a change of 13% (15% among films), against a bar of 10% and 69% for predicting no change", "least_change_taken_as_resolved": "17%"}}}, "atoms_in_the_cell": {"Al": 14, "N": 40, "O": 19, "Si": 29}, "density_g_per_cm3": 2.923, "youngs_modulus_gpa": 192.664, "mean_coordination": 4.116, "mean_bond_length_angstrom": 1.766, "formation_energy_ev_per_atom": -1.671, "bulk_modulus_gpa": 142.58, "shear_modulus_gpa": 75.567, "failures": [], "structure_from_the_learned_potential": {"cubic_cell_side_angstrom": 10.559, "positions_angstrom": {"Al": [[1.483, 7.423, 5.213], [9.289, 1.291, 8.363], [0.858, 3.785, 5.446], [7.777, 8.155, 0.917], [4.79, 6.649, 4.197], [5.901, 2.797, 3.535], [4.091, 2.813, 6.319], [1.151, 10.28, 9.695], [0.427, 1.127, 4.097], [6.471, 5.331, 10.347], [4.088, 6.861, 9.36], [7.291, 7.54, 5.055], [6.338, 7.968, 8.201], [3.102, 1.25, 10.546]], "N": [[6.053, 1.022, 2.826], [4.291, 7.944, 0.306], [4.535, 1.74, 7.837], [9.9, 2.666, 4.346], [4.108, 2.855, 2.582], [7.369, 3.76, 2.964], [2.941, 8.485, 4.916], [9.06, 5.78, 2.806], [0.275, 10.26, 3.018], [9.772, 9.097, 7.057], [10.066, 3.507, 1.697], [3.538, 0.769, 4.172], [9.131, 2.775, 9.243], [1.207, 1.192, 0.448], [2.067, 4.044, 0.876], [6.416, 3.741, 9.287], [9.074, 0.816, 6.384], [4.081, 2.702, 10.298], [9.472, 8.394, 1.608], [5.728, 9.689, 8.754], [7.938, 8.24, 9.394], [1.638, 9.078, 0.987], [4.68, 5.197, 0.632], [3.089, 10.258, 9.481], [4.483, 7.277, 7.468], [6.656, 6.685, 1.455], [1.247, 0.257, 5.604], [8.174, 4.765, 0.343], [1.578, 1.925, 2.822], [2.513, 3.097, 5.298], [7.091, 9.884, 0.831], [0.117, 7.682, 4.073], [8.618, 6.207, 5.463], [0.323, 8.584, 9.493], [10.376, 3.231, 6.86], [3.466, 0.094, 1.52], [0.272, 6.193, 0.655], [3.885, 9.955, 6.678], [2.293, 6.377, 9.39], [8.396, 9.067, 4.382]], "O": [[1.65, 7.476, 6.966], [0.603, 4.423, 9.167], [10.128, 6.726, 8.25], [4.054, 5.656, 5.415], [6.424, 5.656, 6.671], [7.826, 3.458, 5.965], [5.877, 6.536, 9.22], [5.457, 8.026, 5.115], [8.62, 4.962, 7.917], [0.415, 0.587, 8.286], [7.292, 8.572, 6.662], [8.599, 1.299, 2.517], [0.673, 5.452, 4.906], [5.295, 2.951, 5.119], [7.251, 1.98, 0.513], [6.508, 6.197, 3.944], [4.013, 6.802, 2.721], [4.323, 4.25, 7.623], [8.196, 0.257, 9.036]], "Si": [[7.781, 3.212, 10.149], [9.441, 8.205, 8.532], [0.123, 10.518, 6.773], [9.805, 8.901, 3.263], [4.969, 3.035, 8.884], [2.84, 10.202, 5.287], [3.806, 3.791, 1.026], [1.128, 7.19, 8.436], [9.148, 2.531, 5.875], [7.363, 5.5, 2.699], [7.259, 0.81, 1.654], [9.846, 6.222, 4.296], [0.277, 7.967, 0.679], [9.859, 3.975, 8.321], [7.132, 9.862, 9.685], [9.57, 5.138, 1.275], [0.999, 2.753, 1.392], [1.481, 0.091, 1.89], [2.926, 2.402, 3.831], [4.427, 0.831, 2.717], [8.901, 2.883, 2.86], [4.876, 6.739, 1.375], [8.476, 9.574, 6.013], [3.302, 9.248, 0.448], [1.415, 5.238, 10.33], [4.404, 0.044, 8.168], [4.81, 5.656, 6.842], [7.924, 5.038, 6.466], [4.163, 8.365, 6.152]]}}, "structure_relaxed_by_dft": {"cubic_cell_side_angstrom": 10.532, "positions_angstrom": {"Al": [[1.48, 7.361, 5.19], [9.274, 1.284, 8.346], [0.85, 3.784, 5.442], [7.758, 8.127, 0.905], [4.753, 6.617, 4.184], [5.897, 2.783, 3.552], [4.065, 2.826, 6.313], [1.147, 10.253, 9.673], [0.434, 1.127, 4.083], [6.451, 5.318, 10.32], [4.083, 6.874, 9.315], [7.248, 7.511, 5.026], [6.32, 7.948, 8.165], [3.091, 1.241, 10.497]], "N": [[6.053, 1.004, 2.846], [4.296, 7.929, 0.3], [4.51, 1.746, 7.812], [9.881, 2.661, 4.336], [4.113, 2.831, 2.585], [7.356, 3.741, 2.963], [2.916, 8.459, 4.894], [9.036, 5.779, 2.799], [0.28, 10.242, 3.004], [9.732, 9.056, 7.033], [10.046, 3.509, 1.696], [3.518, 0.762, 4.149], [9.119, 2.761, 9.242], [1.209, 1.199, 0.435], [2.082, 4.038, 0.893], [6.401, 3.737, 9.249], [9.036, 0.805, 6.377], [4.085, 2.68, 10.288], [9.447, 8.386, 1.588], [5.724, 9.68, 8.712], [7.916, 8.211, 9.371], [1.639, 9.056, 0.981], [4.69, 5.173, 0.656], [3.086, 10.222, 9.441], [4.475, 7.283, 7.446], [6.646, 6.677, 1.46], [1.232, 0.272, 5.585], [8.148, 4.758, 0.347], [1.575, 1.923, 2.803], [2.498, 3.091, 5.288], [7.055, 9.852, 0.831], [0.12, 7.675, 4.056], [8.584, 6.198, 5.448], [0.33, 8.555, 9.46], [10.344, 3.214, 6.852], [3.458, 0.105, 1.508], [0.291, 6.183, 0.657], [3.86, 9.938, 6.651], [2.311, 6.351, 9.356], [8.357, 9.043, 4.356]], "O": [[1.651, 7.45, 6.944], [0.617, 4.399, 9.16], [10.109, 6.681, 8.243], [4.008, 5.657, 5.421], [6.396, 5.65, 6.648], [7.799, 3.445, 5.954], [5.86, 6.512, 9.182], [5.43, 8.001, 5.085], [8.59, 4.939, 7.902], [0.425, 0.572, 8.26], [7.253, 8.542, 6.638], [8.589, 1.293, 2.487], [0.683, 5.46, 4.912], [5.282, 2.954, 5.128], [7.195, 1.974, 0.504], [6.463, 6.153, 3.93], [3.987, 6.788, 2.705], [4.295, 4.255, 7.625], [8.217, 0.239, 9.049]], "Si": [[7.756, 3.204, 10.121], [9.414, 8.165, 8.504], [0.116, 10.474, 6.753], [9.781, 8.885, 3.243], [4.954, 3.028, 8.865], [2.814, 10.173, 5.258], [3.816, 3.774, 1.043], [1.137, 7.161, 8.416], [9.12, 2.518, 5.862], [7.346, 5.476, 2.69], [7.235, 0.805, 1.649], [9.814, 6.225, 4.285], [0.283, 7.947, 0.678], [9.836, 3.961, 8.315], [7.114, 9.84, 9.66], [9.551, 5.137, 1.27], [0.997, 2.75, 1.376], [1.493, 0.107, 1.889], [2.915, 2.399, 3.824], [4.425, 0.835, 2.708], [8.883, 2.874, 2.847], [4.873, 6.724, 1.374], [8.44, 9.542, 5.988], [3.3, 9.226, 0.445], [1.437, 5.222, 10.313], [4.389, 0.049, 8.135], [4.788, 5.654, 6.839], [7.897, 5.03, 6.451], [4.136, 8.351, 6.123]]}}, "run_times": ["melt and quench on the learned potential PET-MAD-S 1.6, 6 runs (97 to 102 atoms): 6,593 to 8,324 s each on 4 vCPUs (AMD EPYC).", "r²SCAN+rVV10 relaxation in VASP, 6 runs (97 to 102 atoms): 225 to 381 s each on 16 vCPUs (AMD EPYC, Intel Xeon).", "r²SCAN response to a field in VASP, 4 runs (97 to 102 atoms): 371 to 1,039 s each on 16 vCPUs (AMD EPYC, Intel Xeon).", "r²SCAN+rVV10 force constants in VASP, 4 runs (97 to 102 atoms): 329 to 453 s each on 16 vCPUs (AMD EPYC, Intel Xeon).", "r²SCAN+rVV10 elastic constants in VASP, 6 runs (97 to 102 atoms): 447 to 758 s each on 16 vCPUs (AMD EPYC, Intel Xeon).", "HSE06 levels in VASP, 4 runs (97 to 102 atoms): 77 to 129 s each on 16 vCPUs (AMD EPYC, Intel Xeon).", "r²SCAN optical spectrum in VASP, 4 runs (97 to 102 atoms): 241 to 420 s each on 16 vCPUs (AMD EPYC, Intel Xeon)."]}